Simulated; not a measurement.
{"formula": "RbPaWO6", "space_group": "Imma", "property": "band gap", "method": {"name": "HSE06, without phonons or spin–orbit coupling, but for the values that name the coupling", "program": "dft", "known_error": "In our three tests on gaps that end in an empty f level, HSE06 without spin–orbit coupling lay 0 to 1.1 eV above the measured optical gap."}, "notes": ["The change that spin–orbit coupling makes to the gap is from HSE06 made self-consistent with it.", "Coordinates of k are in the reciprocal axes of the conventional cell.", "The remaining notes are on the crystal's structure and ground state.", "Few compounds of Pa have been made, so a missing competing phase is likelier than usual."], "structure": {"cell": {"a": 7.458, "b": 7.901, "c": 10.772}, "sites": [["Rb", "4e", 0, 0.25, 0.5952], ["Pa", "4a", 0, 0, 0], ["W", "4c", 0.25, 0.25, 0.25], ["O", "4e", 0, 0.25, 0.2905], ["O", "4e", 0, 0.25, 0.9228], ["O", "16j", 0.2115, 0.079, 0.128]], "relaxed_in": "r²SCAN", "starting_structure": "a calculated one from the Alexandria database"}, "values": {"band_gap_eV": 3.37, "gap_type": "direct", "valence_top_at": "zone-boundary point k = (0, 0, 1)", "conduction_bottom_at": "zone-boundary point k = (0, 0, 1)", "least_direct_gap_eV": 3.37, "band_gap_with_spin_orbit_eV": 3.11, "least_direct_gap_with_spin_orbit_eV": 3.11}, "ground_state": {"method": "r²SCAN", "program": "dft", "energy_above_hull_meV_per_atom": 60, "band_gap_eV": 2.36, "band_gap_with_spin_orbit_eV": 2.1, "magnetic_order": "none"}, "run_times": {"this_property": ["HSE06 single point with band energies (18 atoms, 3×3×3 k-mesh, bands at 7 k-points): 2.6 min on 16 vCPUs (Intel Xeon).", "HSE06 single point (18 atoms, 16 k-points): 37 s on 16 vCPUs (Intel Xeon).", "HSE06+SOC single point (18 atoms, 16 k-points): 4.9 min on 16 vCPUs (Intel Xeon).", "Together these used 2.2 vCPU-hours."]}}